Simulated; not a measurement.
{"formula": "Cs2Ni3S4", "space_group": "Fmmm", "property": "phonon spectrum", "method": {"name": "harmonic phonons by finite displacements in r²SCAN", "program": "The DFT code for the forces and phonopy 4.13 for the interpolation, with our own scripts for the force constants and sums", "known_error": "In our tests of r²SCAN on insulators without moments, the highest optical frequency at Γ, without any longitudinal shift, was typically 1.3% from the measured one (91 crystals) and the entropy at 298 K 1.2% (62), with nine in ten within about 6 and 4%, but one soft polar mode was 30% too low."}, "notes": ["The force constants are from frozen waves at 5 distinct wavevectors, on a superlattice that is at least 11 Å across.", "The LO–TO splitting is from Born charges and ε∞ found by perturbation theory with r²SCAN.", "The sums over the modes are given whether or not the crystal survives to each temperature, and leave out anharmonicity and thermal expansion.", "An instability between the calculated wavevectors could be missed, as could a weak one to a uniform strain.", "The Debye temperature is that of a Debye spectrum with the same mean frequency, and can lie far from the usual one, which rests on the sound waves.", "Wavevectors q are in the reciprocal axes of the conventional cell. After ≡ comes the shortest equivalent one.", "The remaining notes are on the crystal's structure and ground state.", "The gap in r²SCAN is typically 20 to 30% too narrow, by our tests."], "caution": "Some of these results are doubtful; see the notes after them.", "values": {"has_imaginary_modes": null, "highest_frequency_cm-1": 375, "optical_frequencies_at_gamma_cm-1": [57, 62, 68, 74, 80, 87, 135, 169, 170, 182, 184, 228, 244, 247, 291, 294, 295, 305, 310, 344, 345, 345, 359, 375], "frequencies_at_zone_boundary_cm-1": {"q = (0, 0, 1)": [5, 31, 36, 56, 60, 63, 77, 85, 88, 135, 169, 170, 182, 184, 228, 244, 247, 291, 294, 295, 305, 311, 344, 345, 349, 361, 375], "q = (0, 1, 0)": [45, 54, 56, 64, 69, 71, 75, 76, 111, 142, 144, 146, 154, 164, 211, 247, 272, 286, 302, 308, 325, 329, 332, 336, 343, 364, 374], "q = (1/2, 1/2, 1/2)": [47, 49, 57, 61, 69, 73, 75, 82, 107, 139, 144, 146, 154, 164, 209, 250, 269, 286, 304, 311, 320, 327, 331, 339, 345, 367, 369], "q = (1, 0, 0) ≡ (0, 1, 1)": [48, 56, 61, 63, 63, 69, 74, 78, 108, 140, 144, 145, 154, 163, 210, 247, 272, 287, 302, 308, 325, 329, 332, 336, 343, 362, 372]}, "dispersion_cm-1": {"(ζ, 0, 0)": {"ζ = 0": [0, 0, 0, 57, 62, 68, 74, 87, 90, 135, 169, 170, 182, 184, 228, 244, 247, 291, 294, 295, 305, 310, 345, 345, 346, 359, 375], "ζ = 1/2*": [46, 50, 52, 61, 62, 75, 80, 83, 112, 119, 145, 147, 163, 176, 200, 251, 268, 285, 307, 313, 315, 325, 333, 339, 344, 367, 369], "ζ = 1": [48, 56, 61, 63, 63, 69, 74, 78, 108, 140, 144, 145, 154, 163, 210, 247, 272, 287, 302, 308, 325, 329, 332, 336, 343, 362, 372]}, "(0, ζ, 0)": {"ζ = 0": [0, 0, 0, 57, 62, 68, 74, 80, 97, 135, 169, 170, 182, 184, 228, 244, 247, 291, 294, 295, 305, 310, 344, 345, 347, 360, 375], "ζ = 1/2*": [22, 32, 47, 58, 68, 72, 74, 78, 102, 137, 145, 167, 170, 177, 219, 246, 257, 294, 297, 306, 307, 319, 342, 343, 343, 361, 374], "ζ = 1": [45, 54, 56, 64, 69, 71, 75, 76, 111, 142, 144, 146, 154, 164, 211, 247, 272, 286, 302, 308, 325, 329, 332, 336, 343, 364, 374]}, "(0, 0, ζ)": {"ζ = 0": [0, 0, 0, 57, 68, 74, 80, 83, 87, 135, 169, 170, 182, 184, 228, 244, 247, 291, 294, 295, 305, 311, 344, 345, 349, 359, 375], "ζ = 1/2*": [4, 20, 23, 59, 65, 66, 80, 85, 86, 135, 169, 170, 182, 184, 228, 244, 247, 291, 294, 295, 305, 311, 344, 345, 349, 360, 375], "ζ = 1": [5, 31, 36, 56, 60, 63, 77, 85, 88, 135, 169, 170, 182, 184, 228, 244, 247, 291, 294, 295, 305, 311, 344, 345, 349, 361, 375]}}, "density_of_states": {"bin_width_cm-1": 20, "percent_of_modes": [0, 2, 11, 13, 5, 3, 4, 5, 8, 1, 3, 1, 5, 3, 5, 10, 7, 7, 7]}, "mean_frequency_cm-1": 199, "mean_frequency_by_element_cm-1": {"Cs": 62, "Ni": 206, "S": 263}, "debye_temperature_of_the_mean_frequency_K": 382, "widest_gap_cm-1": 16, "branch_groups": [{"branches": 15, "range_cm-1": [0, 228], "kinetic_energy_percent": {"Cs": 40, "Ni": 39, "S": 21}}, {"branches": 10, "range_cm-1": [244, 349], "kinetic_energy_percent": {"S": 75, "Ni": 25}}, {"branches": 2, "range_cm-1": [359, 375], "kinetic_energy_percent": {"S": 67, "Ni": 33}}], "zero_point_energy_meV_per_atom": 37.0, "vibrational_free_energy_meV_per_atom": {"50 K": 36, "100 K": 32, "200 K": 12, "298 K": -17, "600 K": -149, "1000 K": -382}, "vibrational_entropy_J_per_K_mol_atoms": {"50 K": 5.1, "100 K": 12.3, "200 K": 24.3, "298 K": 32.9, "600 K": 49.5, "1000 K": 62.0}, "isochoric_heat_capacity_J_per_K_mol_atoms": {"50 K": 7.5, "100 K": 13.8, "200 K": 20.4, "298 K": 22.6, "600 K": 24.3, "1000 K": 24.7}, "isochoric_specific_heat_at_298_K_J_per_g_K": 0.357, "mean_on_site_force_constant_N_per_m": {"Cs": 32, "Ni": 183, "S": 146}, "rms_displacement_along_one_axis_at_298_K_Å": null, "rms_displacement_along_one_axis_at_0_K_Å": null, "rms_displacement_by_axis_at_298_K_Å": null}, "structure": {"cell": {"a": 5.916, "b": 10.046, "c": 14.872}, "sites": [["Cs", "8i", 0, 0, 0.337], ["Ni", "4a", 0, 0, 0], ["Ni", "8e", 0.25, 0.25, 0], ["S", "16m", 0, 0.1676, 0.0953]], "relaxed_in": "r²SCAN", "starting_structure": "a calculated one from the Materials Project"}, "ground_state": {"method": "r²SCAN", "program": "dft", "energy_above_hull_meV_per_atom": 0, "magnetic_order": "none"}, "notes_on_the_results": {"notes": ["No mode is imaginary at the wavevectors that were calculated. Between them the interpolation dips to 4i cm⁻¹ in a few modes, which is probably its own error. Calculated directly at q = (0, 1/4, 0), where it gave 3i, the lowest mode is 7 cm⁻¹.", "The mode of 5 cm⁻¹ at the zone-boundary point q = (0, 0, 1) is within the calculation's noise of zero, and so might be imaginary.", "The optical frequencies at Γ are without the shift of the longitudinal modes, which takes none above the highest.", "The zone's boundary is listed only where a wave doubles the cell. The softest mode there has 50% of its kinetic energy on Cs, 29% on Ni and 21% on S, and moves the atoms mostly along b.", "The displacements are unsettled and may be far off, and the sums at 50 to 200 K are less sure than the rest, since they rest on the longest waves, which the interpolation makes too soft.", "The dispersion's lines are in the reciprocal axes of the conventional cell, and run from Γ up to the wave that doubles the primitive cell. A point with * is interpolated, which is least sure for the lowest branches, and can make a real mode imaginary. At ζ = 0 the longitudinal modes have their shift for that direction. Here the interpolation may well make the lowest modes too soft."]}, "run_times": {"this_property": ["r²SCAN single point, 14 runs (9 atoms): from 12 s (192 k-points) to 31 s (128 k-points) on 4 vCPUs (AMD EPYC), summing to 5.8 min.", "r²SCAN single point, 36 runs: from 13 s (18 atoms, 64 k-points) to 1.7 min (72 atoms, 24 k-points) on 16 vCPUs (AMD EPYC), summing to 16 min.", "r²SCAN DFPT permittivity and Born charges with their ground state (9 atoms, 108 k-points, further k-points of its own for the field's response): 11 s on 16 vCPUs (AMD EPYC).", "phonopy, phonon spectrum and thermal properties from given force constants (9 atoms): 3 s on 4 vCPUs (Intel Xeon).", "phonopy, phonon density of states from given force constants (9 atoms): 2 s on 4 vCPUs (Intel Xeon).", "phonopy, phonon dispersion from given force constants (9 atoms): 2 s on 4 vCPUs (Intel Xeon).", "Together these used 4.7 vCPU-hours."]}}